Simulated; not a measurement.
{"formula": "NpB2", "space_group": "P6/mmm", "property": "Bader charges", "method": {"name": "r²SCAN, with Bader's analysis of the density", "program": "our DFT code", "known_error": "In our tests on over 100 crystals, our DFT code's and VASP's mean charges of an element differed by 0.01 e in the median, and by about 0.3 e at most, in perchlorates, where our DFT code's match a calculation with all the electrons."}, "notes": ["A Bader charge is not an oxidation state: in a salt it's usually smaller, and in an alloy it also counts how the atoms share the space.", "Our own script averages the atoms' charges, and gives any maximum of the density on a bond between two like atoms of a non-metal or metalloid to those atoms.", "Electrons between the atoms, as in an electride, count as an atom's unless the density has a maximum there.", "The values leave out spin–orbit coupling.", "The remaining notes are on the crystal's structure and ground state.", "A partly filled 5f shell has several states in r²SCAN, and a calculation can end in one that is up to 0.1 eV per atom above the lowest, with another gap and another ranking of the magnetic orders. In our tests, r²SCAN's volumes for metals with moments on uranium, plutonium or americium ran from 6% too small to 15% too large.", "The ground state's moments on neptunium are the spins alone, without the orbital moments that spin–orbit coupling brings. The real moments on neptunium, and their order, may be quite different, and in many such metals they vanish.", "DFT can miss strong correlation in the 5f bands of neptunium, so the real states at the Fermi level may be quite different.", "r²SCAN can give a metal moments that are too large, or that the real one lacks, and can choose the wrong order."], "values": {"mean_charges_e": {"Np": 1.2, "B": -0.6}, "mean_basin_volumes_Å3": {"Np": 17.1, "B": 8.8}}, "structure": {"cell": {"a": 3.155, "c": 4.028}, "sites": [["Np", "1a", 0, 0, 0], ["B", "2d", "1/3", "2/3", 0.5]], "relaxed_in": "r²SCAN", "starting_structure": "a measured one from the Crystallography Open Database"}, "ground_state": {"method": "r²SCAN", "program": "our DFT code", "energy_above_hull_meV_per_atom": 0, "magnetic_order": "ferromagnetic"}, "run_times": {"this_property": ["Our DFT code, r²SCAN single point with Bader charges (3 atoms, 7,344 k-points, spin-polarised): 34 s on 4 vCPUs (AMD EPYC)."]}}